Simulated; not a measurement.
{"formula": "Mg2ZnP2", "space_group": "P3m1", "property": "point defect", "of": {"defect": "Mg vacancy", "site": ["Mg", "1b", "1/3", "2/3", 0.3596]}, "method": {"name": "r²SCAN supercell at one k-point, searched from several starting structures in PBEsol, corrected for its size, and set against HSE06's band edges", "program": "VASP 6.6.1, with our DFT code for the band edges and the permittivity, and pydefect 0.10.1 for the correction"}, "notes": ["Only the nearest neighbours are listed, so longer bonds may be left out.", "The remaining notes are on the crystal's structure and ground state.", "The gap in r²SCAN is typically 20 to 30% too narrow, by our tests."], "caution": "Some of these results are doubtful; see the notes after them.", "values": {"host_band_gap_eV": 1.65, "stable_charges": [2, -2], "further_charges_may_be_stable": true, "transition_levels": [{"charges": "+2/-2", "above_valence_band_eV": 0.09, "below_conduction_band_eV": 1.56}], "formation_energy_with_fermi_level_at_valence_band_top_eV": {"+2": 1.85, "+1": 2.5, "-2": 2.21}, "formation_energy_with_fermi_level_in_mid_gap_eV": 0.56, "growth_for_these_energies": {"favours_the_defect": "most", "chemical_potentials_from_elements_at_0_K_eV": {"Mg": -1.14}, "in_equilibrium_with": ["the phases into which the crystal would decompose, in its place", "solid Mg₃P₂ from the Materials Project", "solid MgZn₂P₂ (structure by analogy)", "solid ZnP₂ from the Materials Project"]}, "opposite_growth": {"chemical_potentials_from_elements_at_0_K_eV": {"Mg": -0.84}, "in_equilibrium_with": ["the phases into which the crystal would decompose, in its place", "elemental Zn", "solid Mg₃P₂ from the Materials Project", "solid MgZn₂P₂ (structure by analogy)"], "adds_to_formation_energy_eV": 0.3}}, "structure": {"cell": {"a": 4.015, "c": 6.551}, "sites": [["Mg", "1a", 0, 0, 0], ["Mg", "1b", "1/3", "2/3", 0.3596], ["Zn", "1c", "2/3", "1/3", 0.7272], ["P", "1a", 0, 0, 0.6099], ["P", "1c", "2/3", "1/3", 0.1335]], "relaxed_in": "r²SCAN", "starting_structure": "a calculated one from the Materials Project"}, "ground_state": {"method": "r²SCAN", "program": "our DFT code", "energy_above_hull_meV_per_atom": 15, "magnetic_order": "none"}, "notes_on_the_results": {"notes": ["Charges from +2 to −2 were calculated, in a supercell of 50 atoms whose images lie 9.6 Å apart. There, at one mean-value k-point, away from Γ, VASP relaxed 24 defect structures with PBEsol, and then, with r²SCAN, the best at each charge that the defect held. A relaxation stops, often at its first step in the second functional, once it is predicted to gain under 4 meV more in the first or 8 meV in the second, and that gain is counted. One that runs out of steps may have up to 50 meV left. The size correction (after Kumagai and Oba) uses a static permittivity of 22 to 26 by axis. Of two sites it is on the one that is lowest at a charge of −2, by 0.28 eV in PBEsol. Its other charges were started only there, and on another site its levels may differ.", "Aligned by the mean electrostatic potential, HSE06's valence-band top lies 0.27 eV below r²SCAN's, and its conduction-band bottom 0.02 eV above r²SCAN's, whose gap is 1.36 eV with the supercell's settings. Unless it is said below, a deep level stays put while those edges move, so its depth changes by that edge's shift.", "The level (+2/−2) takes more than one electron at once (negative U), and there the charge +1 lies 0.56 eV higher, 0 lies 0.13 eV higher by a hydrogen-like estimate and −1 lies 0.05 eV higher by a hydrogen-like estimate.", "At a charge of −2, one Zn atom nearby moves 1.2 Å towards the site, and then has 4 P at 2.36 to 2.63 Å, while one other Zn atom moves 1.2 Å towards the site. At a charge of +2, one Zn atom nearby moves 2.4 Å towards the site, and then has 3 P at 2.24 to 2.31 Å, and 3 atoms have between them formed 2 P–P bonds of 2.19 Å.", "These energies put the crystal 15 meV per atom above its competing phases of other formulas, which is within the functional's error, so it is taken as level with them, which narrows the chemical potentials' range or fixes them.", "At a charge of 0 or above, the vacancy's holes can bond the anions around it in many ways. So further starting structures brought those anions together, or moved one towards the empty site. The most promising new structures, if any, were also relaxed in r²SCAN, and count where it finds them clearly lower. A still lower one isn't ruled out. That near the valence-band top, and at so high a charge, (+2/−2) may not lie in the gap at all, given the error of the correction for the cell's size.", "With the Fermi level less than 0.55 eV below the conduction-band bottom its energy is below zero, so it would form until it had pushed the Fermi level back."], "on_the_method": {"known_error": "This sort of defect wasn't checked systematically, but donors' levels deeper than 0.1 eV were 0.4 eV from measured ones on average, and anion vacancies' 0.6 eV; formation energies were 0.5 eV off for Schottky and Frenkel pairs, nearly all in halides, and a like calculation of neutral oxygen vacancies was 0.8 eV off."}}, "run_times": {"this_property": ["Our DFT code, r²SCAN single point (5 atoms, 144 k-points): 5 s on 4 vCPUs (AMD EPYC).", "Our DFT code, HSE06 single point with band energies (5 atoms, 196 k-points, bands at 3 k-points): 33 s on 16 vCPUs (AMD EPYC).", "Our DFT code, r²SCAN single point with band energies (5 atoms, 243 k-points, bands at 4 k-points): 6 s on 4 vCPUs (AMD EPYC).", "Our DFT code, r²SCAN DFPT Γ-point phonons, permittivity and Born charges with their ground state (5 atoms, 196 k-points, 600-point k-mesh for the density and further k-points of its own for the field's response): 52 s on 4 vCPUs (AMD EPYC 9R45).", "pydefect, finite-size charge corrections, 20 runs: 2 to 3 s each on 4 vCPUs (AMD EPYC), summing to 44 s.", "Its runs, timed or not, include those on the perfect crystal, and any on an element, but not those behind its hull of competing phases."]}}